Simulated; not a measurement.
{"formula": "GdPdBi", "space_group": "F-43m", "property": "the elastic constants, and the bulk, shear and Young's moduli", "method": {"name": "small strains, starting from the crystal as relaxed in PBEsol", "program": "our DFT code", "run_in": "PBEsol", "as_run": ["Our DFT code strained the relaxed crystal, in PBEsol."], "in_general": "The cell is strained slightly along each independent direction, its atoms are relaxed, and the elastic constants are read from the stresses, in the ground state's own method and magnetic order. The moduli are Hill's means for a dense polycrystal at 0 K. They say how a perfect crystal gives at first, and nothing of when it yields or breaks. Our DFT code, VASP or ABINIT gives the forces and stresses, and our own scripts fit the constants to them. Outside our DFT code they also relax the atoms, and they correct VASP's stress for its cutoff."}, "notes": ["Our DFT code strained the relaxed crystal, in PBEsol."], "values": {"bulk_modulus_in_GPa": 86, "shear_modulus_in_GPa": 40, "Young's_modulus_in_GPa": 104}, "structure": {"cell": {"a": 6.664}, "sites": [["Gd", "4a", 0, 0, 0], ["Pd", "4c", 0.25, 0.25, 0.25], ["Bi", "4b", 0.5, 0.5, 0.5]], "relaxed_in": "PBEsol", "starting_structure": "a calculated one from the Materials Project"}, "notes_on_the_results": {"notes": ["Elastic constants in GPa (atoms relaxed under strains of about 2%, averaged over magnetic domains): C₁₁ = 141, C₁₂ = 59.0, C₄₄ = 39.6.", "A polycrystal, by Hill's mean: bulk modulus 86.2 GPa, shear modulus 40.1 GPa, Young's modulus 104 GPa, Poisson's ratio 0.30."]}, "run_times": {"this_calculation": ["Our DFT code, PBEsol relaxation in a fixed cell for the elastic constants, 5 runs (6 atoms, 15×15×15 k-mesh, spin-polarised): from 72 s (1 step) to 5.5 min (3 steps) on 16 vCPUs, summing to 19 min."]}}